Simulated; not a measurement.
{"material": "amorphous Ge₀.₉Si₀.₁O₁.₇₁N₀.₁₉ on GaN", "family": "amorphous insulators on GaN and silicon carbide", "design": {"channel": "GaN", "host": "Ge", "guest": "Si", "share": 0.1, "nitrogen": 0.1}, "what": "one periodic stack of amorphous Ge₀.₉Si₀.₁O₁.₇₁N₀.₁₉ and GaN(0001), with two interfaces", "formula": "Ga120Ge37H18N128O79Si4", "method": "Quenched from the melt with the learned potential PET-MAD, and partly relaxed in r²SCAN with the channel's inner planes held. The barriers use this stack's line-up, HSE06 edges for the channel, and dielectric-dependent PBE0 edges for the vibrating glass. The channel is two mirrored halves, whose backs are capped with hydrogen and face each other across a gap.", "check_against_measurements": {"summary": "Barriers for holes were compared with 18 photoemission values from three groups, mostly of simple oxides on GaN. A change of insulator within one group's values was 0.63 eV off, against 1.03 eV for predicting no change, but among the metal oxides alone it was hardly better than predicting no change. Barriers for electrons failed the same check (1.6 eV off, no better than no change), and oxynitrides, the interface's own dipole and the other properties are unchecked.", "properties": {"barrier for holes": {"bar": "missed, with an error in a change of 0.63 eV, where 0.5 was allowed and predicting no change gives 1.03", "least_change_taken_as_resolved": "0.65 eV"}}, "failed": {"barrier for electrons": "an error in a change of 1.63 eV, against a bar of 0.50 and 1.60 for predicting no change"}}, "known_limit": "Against 12 measured cases on GaN and SiC, ten of this method's conduction edges were within about 0.8 eV, as often high as low. MgO's was about 3 eV too low, and that of an oxide of Al and Ti 1.5 eV too high. So a change in the barrier for electrons between insulators was no better than predicting none.", "caveats": ["By our own rule, a cell is partly crystallised if its cations' strongest Bragg peak is over half a perfect crystal's. Glassy ones have 0.15 to 0.4 of it, and some lie between.", "The hybrid's gaps of these glasses can miss those of real films by about 2 eV either way. Silica's is 9.9 eV against a measured 8.9 (Afanas'ev and Stesmans, 2000), and MgO's barriers on GaN are 2.3 eV for holes and 0.1 for electrons, against a measured 1.2 and 2.8 (Supardan and colleagues, 2019)."], "quench_ps": 13.8, "partly_crystallised": false, "strongest_bragg_peak_of_the_cations": 0.21, "barriers_ev": {"electrons": 1.184, "holes": 1.782}, "r2scan_gap_at_one_k_point_ev": 2.282, "largest_force_left_ev_angstrom": 0.129, "structure_from_learned_potential": {"lattice_angstrom": [[9.567, 5.524, 0.0], [-9.567, 5.524, 0.0], [0.0, 0.0, 48.158]], "sites_fractional": [["Ga", 0.0055, 0.5042, 0.5842], ["Ga", 0.181, 0.8388, 0.5847], ["Ga", 0.9965, 0.0027, 0.5831], ["Ga", 0.1695, 0.3336, 0.5796], ["Ga", 0.3441, 0.6665, 0.5842], ["Ga", 0.3357, 0.1758, 0.5808], ["Ga", 0.499, 0.524, 0.5843], ["Ga", 0.6633, 0.8378, 0.5836], ["Ga", 0.5045, 0.0068, 0.5787], ["Ga", 0.6623, 0.3362, 0.5837], ["Ga", 0.8278, 0.6651, 0.5843], ["Ga", 0.8314, 0.1697, 0.5806], ["N", 0.1728, 0.668, 0.5706], ["N", 0.3356, 0.0089, 0.5686], ["N", 0.164, 0.1639, 0.5684], ["N", 0.3285, 0.4976, 0.5669], ["N", 0.5004, 0.8372, 0.568], ["N", 0.5019, 0.3486, 0.5705], ["N", 0.6719, 0.6769, 0.5689], ["N", 0.831, 0.0019, 0.569], ["N", 0.6709, 0.1784, 0.5679], ["N", 0.8356, 0.5017, 0.5713], ["N", 0.0039, 0.8338, 0.5733], ["N", 0.0012, 0.3366, 0.5693], ["Ga", 0.1682, 0.6664, 0.5298], ["Ga", 0.3327, 0.0006, 0.5283], ["Ga", 0.1661, 0.166, 0.5282], ["Ga", 0.3336, 0.5003, 0.5278], ["Ga", 0.4999, 0.8325, 0.5283], ["Ga", 0.5009, 0.3367, 0.5294], ["Ga", 0.6671, 0.6679, 0.5289], ["Ga", 0.8323, 0.9993, 0.5287], ["Ga", 0.6676, 0.1689, 0.5279], ["Ga", 0.8338, 0.5, 0.5297], ["Ga", 0.0007, 0.833, 0.5302], ["Ga", 0.0003, 0.3345, 0.5287], ["N", 0.0, 0.5, 0.5154], ["N", 0.1667, 0.8333, 0.5154], ["N", 0.0, 0.0, 0.5154], ["N", 0.1667, 0.3333, 0.5154], ["N", 0.3333, 0.6667, 0.5154], ["N", 0.3333, 0.1667, 0.5154], ["N", 0.5, 0.5, 0.5154], ["N", 0.6667, 0.8333, 0.5154], ["N", 0.5, 0.0, 0.5154], ["N", 0.6667, 0.3333, 0.5154], ["N", 0.8333, 0.6667, 0.5154], ["N", 0.8333, 0.1667, 0.5154], ["Ga", 0.0, 0.5, 0.4748], ["Ga", 0.1667, 0.8333, 0.4748], ["Ga", 0.0, 0.0, 0.4748], ["Ga", 0.1667, 0.3333, 0.4748], ["Ga", 0.3333, 0.6667, 0.4748], ["Ga", 0.3333, 0.1667, 0.4748], ["Ga", 0.5, 0.5, 0.4748], ["Ga", 0.6667, 0.8333, 0.4748], ["Ga", 0.5, 0.0, 0.4748], ["Ga", 0.6667, 0.3333, 0.4748], ["Ga", 0.8333, 0.6667, 0.4748], ["Ga", 0.8333, 0.1667, 0.4748], ["N", 0.1667, 0.6667, 0.4615], ["N", 0.3333, 1.0, 0.4615], ["N", 0.1667, 0.1667, 0.4615], ["N", 0.3333, 0.5, 0.4615], ["N", 0.5, 0.8333, 0.4615], ["N", 0.5, 0.3333, 0.4615], ["N", 0.6667, 0.6667, 0.4615], ["N", 0.8333, 1.0, 0.4615], ["N", 0.6667, 0.1667, 0.4615], ["N", 0.8333, 0.5, 0.4615], ["N", 0.0, 0.8333, 0.4615], ["N", 1.0, 0.3333, 0.4615], ["Ga", 0.1667, 0.6667, 0.4208], ["Ga", 0.3333, 1.0, 0.4208], ["Ga", 0.1667, 0.1667, 0.4208], ["Ga", 0.3333, 0.5, 0.4208], ["Ga", 0.5, 0.8333, 0.4208], ["Ga", 0.5, 0.3333, 0.4208], ["Ga", 0.6667, 0.6667, 0.4208], ["Ga", 0.8333, 1.0, 0.4208], ["Ga", 0.6667, 0.1667, 0.4208], ["Ga", 0.8333, 0.5, 0.4208], ["Ga", 0.0, 0.8333, 0.4208], ["Ga", 1.0, 0.3333, 0.4208], ["N", 0.0, 0.5, 0.4075], ["N", 0.1667, 0.8333, 0.4075], ["N", 0.0, 0.0, 0.4075], ["N", 0.1667, 0.3333, 0.4075], ["N", 0.3333, 0.6667, 0.4075], ["N", 0.3333, 0.1667, 0.4075], ["N", 0.5, 0.5, 0.4075], ["N", 0.6667, 0.8333, 0.4075], ["N", 0.5, 0.0, 0.4075], ["N", 0.6667, 0.3333, 0.4075], ["N", 0.8333, 0.6667, 0.4075], ["N", 0.8333, 0.1667, 0.4075], ["Ga", 0.0, 0.5, 0.3669], ["Ga", 0.1667, 0.8333, 0.3669], ["Ga", 0.0, 0.0, 0.3669], ["Ga", 0.1667, 0.3333, 0.3669], ["Ga", 0.3333, 0.6667, 0.3669], ["Ga", 0.3333, 0.1667, 0.3669], ["Ga", 0.5, 0.5, 0.3669], ["Ga", 0.6667, 0.8333, 0.3669], ["Ga", 0.5, 0.0, 0.3669], ["Ga", 0.6667, 0.3333, 0.3669], ["Ga", 0.8333, 0.6667, 0.3669], ["Ga", 0.8333, 0.1667, 0.3669], ["N", 0.1667, 0.6667, 0.3536], ["N", 0.3333, 1.0, 0.3536], ["N", 0.1667, 0.1667, 0.3536], ["N", 0.3333, 0.5, 0.3536], ["N", 0.5, 0.8333, 0.3536], ["N", 0.5, 0.3333, 0.3536], ["N", 0.6667, 0.6667, 0.3536], ["N", 0.8333, 1.0, 0.3536], ["N", 0.6667, 0.1667, 0.3536], ["N", 0.8333, 0.5, 0.3536], ["N", 0.0, 0.8333, 0.3536], ["N", 1.0, 0.3333, 0.3536], ["H", 0.3333, 1.0, 0.3324], ["H", 0.1667, 0.1667, 0.3324], ["H", 0.3333, 0.5, 0.3324], ["H", 0.5, 0.8333, 0.3324], ["H", 0.6667, 0.6667, 0.3324], ["H", 0.6667, 0.1667, 0.3324], ["H", 0.8333, 0.5, 0.3324], ["H", 0.0, 0.8333, 0.3324], ["H", 1.0, 0.3333, 0.3324], ["Ga", 0.9956, 0.4999, 0.9989], ["Ga", 0.172, 0.8304, 0.998], ["Ga", 0.9924, 0.008, 0.0015], ["Ga", 0.1747, 0.3472, 0.9973], ["Ga", 0.3252, 0.6577, 0.004], ["Ga", 0.3308, 0.1683, 0.9948], ["Ga", 0.5043, 0.501, 0.0019], ["Ga", 0.6597, 0.8273, 0.001], ["Ga", 0.5032, 0.0042, 0.0002], ["Ga", 0.6683, 0.3331, 0.0008], ["Ga", 0.8334, 0.6685, 0.0001], ["Ga", 0.8389, 0.1612, 0.002], ["N", 0.1621, 0.6622, 0.0144], ["N", 0.3336, 0.0038, 0.0111], ["N", 0.1667, 0.1731, 0.0104], ["N", 0.3383, 0.5006, 0.0155], ["N", 0.4921, 0.8295, 0.0131], ["N", 0.4954, 0.3269, 0.0134], ["N", 0.6689, 0.6687, 0.0145], ["N", 0.8229, 0.9899, 0.0163], ["N", 0.6741, 0.1681, 0.0138], ["N", 0.8331, 0.5023, 0.0138], ["N", 0.0064, 0.8417, 0.0112], ["N", 0.003, 0.3356, 0.0122], ["Ga", 0.1653, 0.666, 0.0544], ["Ga", 0.3331, 0.0014, 0.0525], ["Ga", 0.1686, 0.1688, 0.0526], ["Ga", 0.334, 0.4993, 0.0551], ["Ga", 0.4995, 0.8333, 0.0541], ["Ga", 0.4988, 0.3315, 0.0534], ["Ga", 0.6673, 0.667, 0.0543], ["Ga", 0.832, 0.9985, 0.0555], ["Ga", 0.668, 0.1673, 0.0541], ["Ga", 0.8333, 0.5002, 0.0538], ["Ga", 0.0012, 0.8343, 0.053], ["Ga", 0.0014, 0.3347, 0.0532], ["N", 0.0, 0.5, 0.0672], ["N", 0.1667, 0.8333, 0.0672], ["N", 0.0, 0.0, 0.0672], ["N", 0.1667, 0.3333, 0.0672], ["N", 0.3333, 0.6667, 0.0672], ["N", 0.3333, 0.1667, 0.0672], ["N", 0.5, 0.5, 0.0672], ["N", 0.6667, 0.8333, 0.0672], ["N", 0.5, 0.0, 0.0672], ["N", 0.6667, 0.3333, 0.0672], ["N", 0.8333, 0.6667, 0.0672], ["N", 0.8333, 0.1667, 0.0672], ["Ga", 0.0, 0.5, 0.1079], ["Ga", 0.1667, 0.8333, 0.1079], ["Ga", 0.0, 0.0, 0.1079], ["Ga", 0.1667, 0.3333, 0.1079], ["Ga", 0.3333, 0.6667, 0.1079], ["Ga", 0.3333, 0.1667, 0.1079], ["Ga", 0.5, 0.5, 0.1079], ["Ga", 0.6667, 0.8333, 0.1079], ["Ga", 0.5, 0.0, 0.1079], ["Ga", 0.6667, 0.3333, 0.1079], ["Ga", 0.8333, 0.6667, 0.1079], ["Ga", 0.8333, 0.1667, 0.1079], ["N", 0.1667, 0.6667, 0.1212], ["N", 0.3333, 1.0, 0.1212], ["N", 0.1667, 0.1667, 0.1212], ["N", 0.3333, 0.5, 0.1212], ["N", 0.5, 0.8333, 0.1212], ["N", 0.5, 0.3333, 0.1212], ["N", 0.6667, 0.6667, 0.1212], ["N", 0.8333, 1.0, 0.1212], ["N", 0.6667, 0.1667, 0.1212], ["N", 0.8333, 0.5, 0.1212], ["N", 0.0, 0.8333, 0.1212], ["N", 1.0, 0.3333, 0.1212], ["Ga", 0.1667, 0.6667, 0.1618], ["Ga", 0.3333, 1.0, 0.1618], ["Ga", 0.1667, 0.1667, 0.1618], ["Ga", 0.3333, 0.5, 0.1618], ["Ga", 0.5, 0.8333, 0.1618], ["Ga", 0.5, 0.3333, 0.1618], ["Ga", 0.6667, 0.6667, 0.1618], ["Ga", 0.8333, 1.0, 0.1618], ["Ga", 0.6667, 0.1667, 0.1618], ["Ga", 0.8333, 0.5, 0.1618], ["Ga", 0.0, 0.8333, 0.1618], ["Ga", 1.0, 0.3333, 0.1618], ["N", 0.0, 0.5, 0.1751], ["N", 0.1667, 0.8333, 0.1751], ["N", 0.0, 0.0, 0.1751], ["N", 0.1667, 0.3333, 0.1751], ["N", 0.3333, 0.6667, 0.1751], ["N", 0.3333, 0.1667, 0.1751], ["N", 0.5, 0.5, 0.1751], ["N", 0.6667, 0.8333, 0.1751], ["N", 0.5, 0.0, 0.1751], ["N", 0.6667, 0.3333, 0.1751], ["N", 0.8333, 0.6667, 0.1751], ["N", 0.8333, 0.1667, 0.1751], ["Ga", 0.0, 0.5, 0.2157], ["Ga", 0.1667, 0.8333, 0.2157], ["Ga", 0.0, 0.0, 0.2157], ["Ga", 0.1667, 0.3333, 0.2157], ["Ga", 0.3333, 0.6667, 0.2157], ["Ga", 0.3333, 0.1667, 0.2157], ["Ga", 0.5, 0.5, 0.2157], ["Ga", 0.6667, 0.8333, 0.2157], ["Ga", 0.5, 0.0, 0.2157], ["Ga", 0.6667, 0.3333, 0.2157], ["Ga", 0.8333, 0.6667, 0.2157], ["Ga", 0.8333, 0.1667, 0.2157], ["N", 0.1667, 0.6667, 0.229], ["N", 0.3333, 1.0, 0.229], ["N", 0.1667, 0.1667, 0.229], ["N", 0.3333, 0.5, 0.229], ["N", 0.5, 0.8333, 0.229], ["N", 0.5, 0.3333, 0.229], ["N", 0.6667, 0.6667, 0.229], ["N", 0.8333, 1.0, 0.229], ["N", 0.6667, 0.1667, 0.229], ["N", 0.8333, 0.5, 0.229], ["N", 0.0, 0.8333, 0.229], ["N", 1.0, 0.3333, 0.229], ["H", 0.3333, 1.0, 0.2502], ["H", 0.1667, 0.1667, 0.2502], ["H", 0.3333, 0.5, 0.2502], ["H", 0.5, 0.8333, 0.2502], ["H", 0.6667, 0.6667, 0.2502], ["H", 0.6667, 0.1667, 0.2502], ["H", 0.8333, 0.5, 0.2502], ["H", 0.0, 0.8333, 0.2502], ["H", 1.0, 0.3333, 0.2502], ["O", 0.6565, 0.33, 0.9634], ["Ge", 0.0473, 0.181, 0.8868], ["O", 0.0998, 0.5362, 0.6786], ["Ge", 0.1448, 0.1586, 0.6418], ["Si", 0.8003, 0.1456, 0.814], ["Ge", 0.3462, 0.0996, 0.8106], ["Ge", 0.5414, 0.7443, 0.6406], ["O", 0.3282, 0.5235, 0.6773], ["O", 0.3327, 0.9099, 0.7494], ["O", 0.6943, 0.2806, 0.6927], ["Ge", 0.2305, 0.5736, 0.791], ["O", 0.2879, 0.2175, 0.8033], ["O", 0.4634, 0.6216, 0.9195], ["O", 0.7773, 0.209, 0.7857], ["O", 0.3768, 0.7344, 0.8035], ["Ge", 0.5994, 0.1049, 0.6825], ["Ge", 0.8317, 0.0419, 0.6444], ["Ge", 0.4328, 0.0589, 0.8754], ["N", 0.0369, 0.8209, 0.7495], ["O", 0.7603, 0.7054, 0.9122], ["O", 0.7426, 0.4509, 0.7892], ["N", 0.3449, 0.2125, 0.9551], ["O", 0.9593, 0.1654, 0.8116], ["Ge", 0.347, 0.8602, 0.7156], ["O", 0.992, 0.5102, 0.9614], ["O", 0.9866, 0.0476, 0.6202], ["O", 0.3981, 0.1327, 0.9041], ["O", 0.5704, 0.5571, 0.8703], ["O", 0.6169, 0.8738, 0.7703], ["O", 0.9292, 0.5206, 0.722], ["Ge", 0.2874, 0.4978, 0.9307], ["O", 0.6983, 0.8877, 0.6234], ["O", 0.731, 0.0149, 0.9224], ["Ge", 0.105, 0.6534, 0.9414], ["Ge", 0.7428, 0.392, 0.7211], ["O", 0.1176, 0.3151, 0.8626], ["O", 0.3777, 0.1133, 0.8464], ["O", 0.8747, 0.0637, 0.8729], ["O", 0.2184, 0.9315, 0.7994], ["O", 0.8394, 0.6832, 0.9632], ["O", 0.0129, 0.7228, 0.9226], ["Ge", 0.6632, 0.271, 0.7806], ["Ge", 0.5741, 0.9123, 0.9443], ["O", 0.1509, 0.0045, 0.6499], ["Ge", 0.0269, 0.3196, 0.8331], ["N", 0.0225, 0.4892, 0.6242], ["O", 0.6172, 0.1157, 0.8796], ["O", 0.8972, 0.9831, 0.7483], ["Ge", 0.6991, 0.4874, 0.6435], ["Si", 0.221, 0.5435, 0.6982], ["Ge", 0.4454, 0.2344, 0.6469], ["O", 0.7181, 0.0664, 0.6673], ["O", 0.2817, 0.248, 0.6681], ["O", 0.7378, 0.7127, 0.7752], ["O", 0.5999, 0.7242, 0.8251], ["O", 0.2577, 0.8323, 0.6186], ["N", 0.2631, 0.4355, 0.7755], ["N", 0.7154, 0.5411, 0.7325], ["O", 0.099, 0.0124, 0.703], ["Ge", 0.0963, 0.8902, 0.6779], ["Si", 0.8899, 0.7542, 0.9337], ["O", 0.5215, 0.9802, 0.709], ["O", 0.3729, 0.4589, 0.8266], ["Ge", 0.0189, 0.3295, 0.6333], ["O", 0.8312, 0.4962, 0.6644], ["O", 0.9326, 0.1142, 0.972], ["O", 0.6622, 0.9959, 0.8218], ["Ge", 0.4086, 0.9355, 0.6375], ["O", 0.3465, 0.8757, 0.8724], ["Ge", 0.2391, 0.3506, 0.7408], ["Ge", 0.9081, 0.6688, 0.7285], ["Ge", 0.7086, 0.0255, 0.8832], ["Ge", 0.5613, 0.8307, 0.8048], ["O", 0.3092, 0.6854, 0.7163], ["O", 0.5459, 0.0283, 0.615], ["O", 0.8678, 0.9416, 0.6693], ["O", 0.8939, 0.7536, 0.6969], ["O", 0.6685, 0.7847, 0.7193], ["O", 0.2187, 0.793, 0.9633], ["Ge", 0.397, 0.414, 0.6837], ["Ge", 0.1824, 0.8232, 0.7698], ["O", 0.5599, 0.4108, 0.9156], ["O", 0.3525, 0.6275, 0.8666], ["O", 0.12, 0.4866, 0.8194], ["O", 0.9511, 0.9272, 0.9373], ["O", 0.445, 0.8164, 0.6558], ["O", 0.4979, 0.4304, 0.7793], ["Ge", 0.8983, 0.0519, 0.938], ["O", 0.3908, 0.3919, 0.7201], ["O", 0.8452, 0.2642, 0.8392], ["O", 0.239, 0.4717, 0.9661], ["O", 0.1393, 0.6473, 0.7744], ["O", 0.2013, 0.5935, 0.9195], ["O", 0.5954, 0.8493, 0.8772], ["O", 0.5547, 0.0296, 0.964], ["O", 0.169, 0.1716, 0.7496], ["Ge", 0.7573, 0.7969, 0.6885], ["O", 0.0394, 0.7493, 0.653], ["O", 0.5264, 0.5056, 0.9647], ["O", 0.1498, 0.4098, 0.7197], ["N", 0.4472, 0.0831, 0.6618], ["O", 0.3216, 0.1974, 0.6193], ["O", 0.6417, 0.2605, 0.7449], ["O", 0.6152, 0.6876, 0.6671], ["Ge", 0.5283, 0.3601, 0.9507], ["O", 0.4352, 0.8458, 0.9214], ["Ge", 0.0575, 0.9992, 0.7379], ["Ge", 0.0095, 0.5815, 0.6548], ["Ge", 0.4161, 0.7778, 0.8873], ["O", 0.2177, 0.8493, 0.6933], ["O", 0.7552, 0.6243, 0.6203], ["Ge", 0.6699, 0.5339, 0.7691], ["Si", 0.3575, 0.3839, 0.7971], ["O", 0.0107, 0.2085, 0.6596], ["O", 0.508, 0.1482, 0.7959], ["O", 0.8534, 0.1887, 0.6197], ["O", 0.6221, 0.3267, 0.6229], ["O", 0.2729, 0.3506, 0.9126], ["O", 0.1428, 0.097, 0.8948], ["Ge", 0.7328, 0.8376, 0.753], ["Ge", 0.4761, 0.6008, 0.8481], ["N", 0.4579, 0.6335, 0.6117], ["Ge", 0.2875, 0.1915, 0.9181], ["Ge", 0.5875, 0.5754, 0.9063], ["O", 0.1666, 0.323, 0.6192], ["N", 0.5361, 0.4087, 0.6636], ["O", 0.9968, 0.2082, 0.9198], ["O", 0.6521, 0.8337, 0.9627]]}, "structure_after_r2scan": {"lattice_angstrom": [[9.567, 5.524, 0.0], [-9.567, 5.524, 0.0], [0.0, 0.0, 48.158]], "sites_fractional": [["Ga", 0.0056, 0.5015, 0.584], ["Ga", 0.1816, 0.8366, 0.5846], ["Ga", 0.9969, 0.0001, 0.5829], ["Ga", 0.1699, 0.3312, 0.5795], ["Ga", 0.3447, 0.6643, 0.5842], ["Ga", 0.3361, 0.1736, 0.5808], ["Ga", 0.4988, 0.5213, 0.5841], ["Ga", 0.664, 0.8354, 0.5836], ["Ga", 0.5045, 0.0039, 0.5788], ["Ga", 0.6619, 0.3336, 0.5836], ["Ga", 0.8277, 0.6626, 0.5843], ["Ga", 0.8317, 0.1673, 0.5806], ["N", 0.1732, 0.6659, 0.5706], ["N", 0.3363, 0.007, 0.5686], ["N", 0.1645, 0.1619, 0.5684], ["N", 0.3286, 0.4956, 0.5668], ["N", 0.5012, 0.835, 0.568], ["N", 0.5019, 0.3463, 0.5704], ["N", 0.6719, 0.6744, 0.5688], ["N", 0.8315, 1.0, 0.569], ["N", 0.6709, 0.1758, 0.568], ["N", 0.8354, 0.4992, 0.5712], ["N", 0.004, 0.8312, 0.5732], ["N", 0.0016, 0.3341, 0.5692], ["Ga", 0.1683, 0.6663, 0.5297], ["Ga", 0.3328, 0.0005, 0.5284], ["Ga", 0.1662, 0.166, 0.5282], ["Ga", 0.3335, 0.5002, 0.5277], ["Ga", 0.5001, 0.8323, 0.5283], ["Ga", 0.5008, 0.3366, 0.5294], ["Ga", 0.6671, 0.6678, 0.5289], ["Ga", 0.8323, 0.9991, 0.5287], ["Ga", 0.6676, 0.1688, 0.528], ["Ga", 0.8337, 0.4999, 0.5297], ["Ga", 0.0006, 0.8328, 0.5302], ["Ga", 0.0004, 0.3344, 0.5286], ["N", 0.0, 0.5, 0.5154], ["N", 0.1667, 0.8333, 0.5154], ["N", 0.0, 0.0, 0.5154], ["N", 0.1667, 0.3333, 0.5154], ["N", 0.3333, 0.6667, 0.5154], ["N", 0.3333, 0.1667, 0.5154], ["N", 0.5, 0.5, 0.5154], ["N", 0.6667, 0.8333, 0.5154], ["N", 0.5, 0.0, 0.5154], ["N", 0.6667, 0.3333, 0.5154], ["N", 0.8333, 0.6667, 0.5154], ["N", 0.8333, 0.1667, 0.5154], ["Ga", 0.0, 0.5, 0.4748], ["Ga", 0.1667, 0.8333, 0.4748], ["Ga", 0.0, 0.0, 0.4748], ["Ga", 0.1667, 0.3333, 0.4748], ["Ga", 0.3333, 0.6667, 0.4748], ["Ga", 0.3333, 0.1667, 0.4748], ["Ga", 0.5, 0.5, 0.4748], ["Ga", 0.6667, 0.8333, 0.4748], ["Ga", 0.5, 0.0, 0.4748], ["Ga", 0.6667, 0.3333, 0.4748], ["Ga", 0.8333, 0.6667, 0.4748], ["Ga", 0.8333, 0.1667, 0.4748], ["N", 0.1667, 0.6667, 0.4615], ["N", 0.3333, 1.0, 0.4615], ["N", 0.1667, 0.1667, 0.4615], ["N", 0.3333, 0.5, 0.4615], ["N", 0.5, 0.8333, 0.4615], ["N", 0.5, 0.3333, 0.4615], ["N", 0.6667, 0.6667, 0.4615], ["N", 0.8333, 1.0, 0.4615], ["N", 0.6667, 0.1667, 0.4615], ["N", 0.8333, 0.5, 0.4615], ["N", 0.0, 0.8333, 0.4615], ["N", 1.0, 0.3333, 0.4615], ["Ga", 0.1667, 0.6667, 0.4208], ["Ga", 0.3333, 1.0, 0.4208], ["Ga", 0.1667, 0.1667, 0.4208], ["Ga", 0.3333, 0.5, 0.4208], ["Ga", 0.5, 0.8333, 0.4208], ["Ga", 0.5, 0.3333, 0.4208], ["Ga", 0.6667, 0.6667, 0.4208], ["Ga", 0.8333, 1.0, 0.4208], ["Ga", 0.6667, 0.1667, 0.4208], ["Ga", 0.8333, 0.5, 0.4208], ["Ga", 0.0, 0.8333, 0.4208], ["Ga", 1.0, 0.3333, 0.4208], ["N", 0.0, 0.5, 0.4075], ["N", 0.1667, 0.8333, 0.4075], ["N", 0.0, 0.0, 0.4075], ["N", 0.1667, 0.3333, 0.4075], ["N", 0.3333, 0.6667, 0.4075], ["N", 0.3333, 0.1667, 0.4075], ["N", 0.5, 0.5, 0.4075], ["N", 0.6667, 0.8333, 0.4075], ["N", 0.5, 0.0, 0.4075], ["N", 0.6667, 0.3333, 0.4075], ["N", 0.8333, 0.6667, 0.4075], ["N", 0.8333, 0.1667, 0.4075], ["Ga", 0.0, 0.5, 0.3669], ["Ga", 0.1667, 0.8333, 0.3669], ["Ga", 0.0, 0.0, 0.3669], ["Ga", 0.1667, 0.3333, 0.3669], ["Ga", 0.3333, 0.6667, 0.3669], ["Ga", 0.3333, 0.1667, 0.3669], ["Ga", 0.5, 0.5, 0.3669], ["Ga", 0.6667, 0.8333, 0.3669], ["Ga", 0.5, 0.0, 0.3669], ["Ga", 0.6667, 0.3333, 0.3669], ["Ga", 0.8333, 0.6667, 0.3669], ["Ga", 0.8333, 0.1667, 0.3669], ["N", 0.1667, 0.6667, 0.3536], ["N", 0.3333, 1.0, 0.3536], ["N", 0.1667, 0.1667, 0.3536], ["N", 0.3333, 0.5, 0.3536], ["N", 0.5, 0.8333, 0.3536], ["N", 0.5, 0.3333, 0.3536], ["N", 0.6667, 0.6667, 0.3536], ["N", 0.8333, 1.0, 0.3536], ["N", 0.6667, 0.1667, 0.3536], ["N", 0.8333, 0.5, 0.3536], ["N", 0.0, 0.8333, 0.3536], ["N", 1.0, 0.3333, 0.3536], ["H", 0.3333, 1.0, 0.3324], ["H", 0.1667, 0.1667, 0.3324], ["H", 0.3333, 0.5, 0.3324], ["H", 0.5, 0.8333, 0.3324], ["H", 0.6667, 0.6667, 0.3324], ["H", 0.6667, 0.1667, 0.3324], ["H", 0.8333, 0.5, 0.3324], ["H", 0.0, 0.8333, 0.3324], ["H", 1.0, 0.3333, 0.3324], ["Ga", 0.9941, 0.4975, 0.9989], ["Ga", 0.1701, 0.827, 0.9977], ["Ga", 0.9909, 0.0051, 0.0015], ["Ga", 0.1734, 0.3453, 0.9976], ["Ga", 0.3243, 0.656, 0.0036], ["Ga", 0.3286, 0.1652, 0.995], ["Ga", 0.5026, 0.4983, 0.0016], ["Ga", 0.6585, 0.825, 0.0011], ["Ga", 0.502, 0.0016, 0.0], ["Ga", 0.6668, 0.3307, 0.0007], ["Ga", 0.8317, 0.6658, 0.9998], ["Ga", 0.8377, 0.1585, 0.0017], ["N", 0.1611, 0.6599, 0.0143], ["N", 0.332, 0.0005, 0.011], ["N", 0.1651, 0.1707, 0.0106], ["N", 0.3376, 0.4992, 0.0154], ["N", 0.4913, 0.8275, 0.0131], ["N", 0.4941, 0.3247, 0.0133], ["N", 0.6675, 0.6659, 0.0143], ["N", 0.822, 0.988, 0.0163], ["N", 0.6731, 0.1661, 0.0135], ["N", 0.8315, 0.5001, 0.0136], ["N", 0.005, 0.8389, 0.011], ["N", 0.0012, 0.3331, 0.0122], ["Ga", 0.1652, 0.6658, 0.0543], ["Ga", 0.3329, 0.0012, 0.0525], ["Ga", 0.1684, 0.1687, 0.0527], ["Ga", 0.334, 0.4993, 0.055], ["Ga", 0.4994, 0.8331, 0.054], ["Ga", 0.4986, 0.3314, 0.0534], ["Ga", 0.6672, 0.6669, 0.0542], ["Ga", 0.8318, 0.9983, 0.0555], ["Ga", 0.668, 0.1673, 0.0539], ["Ga", 0.8333, 0.5001, 0.0537], ["Ga", 0.0011, 0.8342, 0.0529], ["Ga", 0.0012, 0.3345, 0.0532], ["N", 0.0, 0.5, 0.0672], ["N", 0.1667, 0.8333, 0.0672], ["N", 0.0, 0.0, 0.0672], ["N", 0.1667, 0.3333, 0.0672], ["N", 0.3333, 0.6667, 0.0672], ["N", 0.3333, 0.1667, 0.0672], ["N", 0.5, 0.5, 0.0672], ["N", 0.6667, 0.8333, 0.0672], ["N", 0.5, 0.0, 0.0672], ["N", 0.6667, 0.3333, 0.0672], ["N", 0.8333, 0.6667, 0.0672], ["N", 0.8333, 0.1667, 0.0672], ["Ga", 0.0, 0.5, 0.1079], ["Ga", 0.1667, 0.8333, 0.1079], ["Ga", 0.0, 0.0, 0.1079], ["Ga", 0.1667, 0.3333, 0.1079], ["Ga", 0.3333, 0.6667, 0.1079], ["Ga", 0.3333, 0.1667, 0.1079], ["Ga", 0.5, 0.5, 0.1079], ["Ga", 0.6667, 0.8333, 0.1079], ["Ga", 0.5, 0.0, 0.1079], ["Ga", 0.6667, 0.3333, 0.1079], ["Ga", 0.8333, 0.6667, 0.1079], ["Ga", 0.8333, 0.1667, 0.1079], ["N", 0.1667, 0.6667, 0.1212], ["N", 0.3333, 1.0, 0.1212], ["N", 0.1667, 0.1667, 0.1212], ["N", 0.3333, 0.5, 0.1212], ["N", 0.5, 0.8333, 0.1212], ["N", 0.5, 0.3333, 0.1212], ["N", 0.6667, 0.6667, 0.1212], ["N", 0.8333, 1.0, 0.1212], ["N", 0.6667, 0.1667, 0.1212], ["N", 0.8333, 0.5, 0.1212], ["N", 0.0, 0.8333, 0.1212], ["N", 1.0, 0.3333, 0.1212], ["Ga", 0.1667, 0.6667, 0.1618], ["Ga", 0.3333, 1.0, 0.1618], ["Ga", 0.1667, 0.1667, 0.1618], ["Ga", 0.3333, 0.5, 0.1618], ["Ga", 0.5, 0.8333, 0.1618], ["Ga", 0.5, 0.3333, 0.1618], ["Ga", 0.6667, 0.6667, 0.1618], ["Ga", 0.8333, 1.0, 0.1618], ["Ga", 0.6667, 0.1667, 0.1618], ["Ga", 0.8333, 0.5, 0.1618], ["Ga", 0.0, 0.8333, 0.1618], ["Ga", 1.0, 0.3333, 0.1618], ["N", 0.0, 0.5, 0.1751], ["N", 0.1667, 0.8333, 0.1751], ["N", 0.0, 0.0, 0.1751], ["N", 0.1667, 0.3333, 0.1751], ["N", 0.3333, 0.6667, 0.1751], ["N", 0.3333, 0.1667, 0.1751], ["N", 0.5, 0.5, 0.1751], ["N", 0.6667, 0.8333, 0.1751], ["N", 0.5, 0.0, 0.1751], ["N", 0.6667, 0.3333, 0.1751], ["N", 0.8333, 0.6667, 0.1751], ["N", 0.8333, 0.1667, 0.1751], ["Ga", 0.0, 0.5, 0.2157], ["Ga", 0.1667, 0.8333, 0.2157], ["Ga", 0.0, 0.0, 0.2157], ["Ga", 0.1667, 0.3333, 0.2157], ["Ga", 0.3333, 0.6667, 0.2157], ["Ga", 0.3333, 0.1667, 0.2157], ["Ga", 0.5, 0.5, 0.2157], ["Ga", 0.6667, 0.8333, 0.2157], ["Ga", 0.5, 0.0, 0.2157], ["Ga", 0.6667, 0.3333, 0.2157], ["Ga", 0.8333, 0.6667, 0.2157], ["Ga", 0.8333, 0.1667, 0.2157], ["N", 0.1667, 0.6667, 0.229], ["N", 0.3333, 1.0, 0.229], ["N", 0.1667, 0.1667, 0.229], ["N", 0.3333, 0.5, 0.229], ["N", 0.5, 0.8333, 0.229], ["N", 0.5, 0.3333, 0.229], ["N", 0.6667, 0.6667, 0.229], ["N", 0.8333, 1.0, 0.229], ["N", 0.6667, 0.1667, 0.229], ["N", 0.8333, 0.5, 0.229], ["N", 0.0, 0.8333, 0.229], ["N", 1.0, 0.3333, 0.229], ["H", 0.3333, 1.0, 0.2502], ["H", 0.1667, 0.1667, 0.2502], ["H", 0.3333, 0.5, 0.2502], ["H", 0.5, 0.8333, 0.2502], ["H", 0.6667, 0.6667, 0.2502], ["H", 0.6667, 0.1667, 0.2502], ["H", 0.8333, 0.5, 0.2502], ["H", 0.0, 0.8333, 0.2502], ["H", 1.0, 0.3333, 0.2502], ["O", 0.6531, 0.3253, 0.9632], ["Ge", 0.0404, 0.172, 0.8868], ["O", 0.1006, 0.5297, 0.678], ["Ge", 0.1459, 0.1542, 0.6417], ["Si", 0.8008, 0.1397, 0.8138], ["Ge", 0.3468, 0.0936, 0.8102], ["Ge", 0.5411, 0.7399, 0.6408], ["O", 0.3294, 0.5178, 0.6766], ["O", 0.3341, 0.9022, 0.7489], ["O", 0.6954, 0.2737, 0.6922], ["Ge", 0.2314, 0.5666, 0.7907], ["O", 0.2884, 0.2112, 0.8027], ["O", 0.4552, 0.6111, 0.9187], ["O", 0.7774, 0.2012, 0.7853], ["O", 0.3786, 0.7274, 0.8028], ["Ge", 0.5996, 0.0979, 0.6823], ["Ge", 0.833, 0.037, 0.6444], ["Ge", 0.427, 0.0498, 0.8754], ["N", 0.0401, 0.8149, 0.7489], ["O", 0.7524, 0.6951, 0.9118], ["O", 0.7416, 0.4423, 0.7888], ["N", 0.3396, 0.2038, 0.9549], ["O", 0.9602, 0.1604, 0.8116], ["Ge", 0.3472, 0.8526, 0.715], ["O", 0.9865, 0.5041, 0.9614], ["O", 0.9876, 0.0434, 0.6201], ["O", 0.391, 0.1237, 0.9039], ["O", 0.5642, 0.546, 0.8702], ["O", 0.6217, 0.868, 0.7705], ["O", 0.9319, 0.5145, 0.721], ["Ge", 0.2797, 0.4892, 0.9303], ["O", 0.6983, 0.8833, 0.6235], ["O", 0.7233, 0.0044, 0.9222], ["Ge", 0.0983, 0.646, 0.9411], ["Ge", 0.7454, 0.3851, 0.7206], ["O", 0.1125, 0.3084, 0.8631], ["O", 0.3762, 0.1064, 0.846], ["O", 0.8685, 0.0549, 0.8727], ["O", 0.2197, 0.9262, 0.7986], ["O", 0.8341, 0.6759, 0.9629], ["O", 0.0049, 0.7125, 0.9219], ["Ge", 0.6632, 0.2629, 0.7801], ["Ge", 0.5671, 0.9033, 0.9444], ["O", 0.1503, 0.999, 0.6497], ["Ge", 0.0256, 0.3142, 0.8332], ["N", 0.0231, 0.4842, 0.624], ["O", 0.6111, 0.1064, 0.8794], ["O", 0.9014, 0.977, 0.7483], ["Ge", 0.7, 0.4839, 0.6436], ["Si", 0.2217, 0.5366, 0.6975], ["Ge", 0.4461, 0.2293, 0.647], ["O", 0.7182, 0.0594, 0.6672], ["O", 0.2833, 0.2435, 0.6679], ["O", 0.741, 0.7052, 0.7751], ["O", 0.5991, 0.7159, 0.8253], ["O", 0.2579, 0.8276, 0.6184], ["N", 0.2641, 0.4293, 0.7749], ["N", 0.718, 0.5337, 0.7321], ["O", 0.1009, 0.0068, 0.7026], ["Ge", 0.0973, 0.8842, 0.6775], ["Si", 0.8828, 0.7447, 0.9332], ["O", 0.5219, 0.9723, 0.7086], ["O", 0.3712, 0.4519, 0.826], ["Ge", 0.0201, 0.3251, 0.6333], ["O", 0.8323, 0.4912, 0.6642], ["O", 0.9276, 0.1072, 0.9714], ["O", 0.6634, 0.9895, 0.8216], ["Ge", 0.4077, 0.93, 0.6377], ["O", 0.3412, 0.867, 0.872], ["Ge", 0.2406, 0.3453, 0.7402], ["Ge", 0.9106, 0.6621, 0.7282], ["Ge", 0.7022, 0.0159, 0.8831], ["Ge", 0.5632, 0.8237, 0.8048], ["O", 0.3097, 0.678, 0.7157], ["O", 0.5449, 0.0233, 0.6151], ["O", 0.8691, 0.9366, 0.6693], ["O", 0.895, 0.7479, 0.6969], ["O", 0.6718, 0.7792, 0.7195], ["O", 0.2113, 0.7881, 0.9626], ["Ge", 0.3985, 0.4091, 0.6834], ["Ge", 0.184, 0.8165, 0.7693], ["O", 0.552, 0.4, 0.9154], ["O", 0.3481, 0.6198, 0.8659], ["O", 0.1208, 0.4804, 0.8191], ["O", 0.9443, 0.9178, 0.9366], ["O", 0.4431, 0.81, 0.6559], ["O", 0.4977, 0.4237, 0.7788], ["Ge", 0.8906, 0.042, 0.9378], ["O", 0.3938, 0.3889, 0.7199], ["O", 0.8438, 0.2597, 0.8386], ["O", 0.2359, 0.4669, 0.9658], ["O", 0.1405, 0.6404, 0.7739], ["O", 0.1928, 0.5843, 0.9191], ["O", 0.5895, 0.8398, 0.877], ["O", 0.5499, 0.0232, 0.9636], ["O", 0.1733, 0.167, 0.7488], ["Ge", 0.7592, 0.7919, 0.6885], ["O", 0.0392, 0.7437, 0.6526], ["O", 0.5196, 0.4981, 0.9643], ["O", 0.1504, 0.4026, 0.7188], ["N", 0.4482, 0.0781, 0.6618], ["O", 0.3228, 0.1935, 0.6193], ["O", 0.6434, 0.2528, 0.7443], ["O", 0.6163, 0.6835, 0.6671], ["Ge", 0.5228, 0.3524, 0.9507], ["O", 0.4286, 0.8353, 0.9213], ["Ge", 0.0613, 0.9935, 0.7375], ["Ge", 0.0105, 0.5765, 0.6545], ["Ge", 0.4102, 0.7688, 0.8871], ["O", 0.2179, 0.8415, 0.6928], ["O", 0.7555, 0.6206, 0.6203], ["Ge", 0.6702, 0.5264, 0.7686], ["Si", 0.3575, 0.3776, 0.7966], ["O", 0.0117, 0.2037, 0.6595], ["O", 0.5079, 0.1406, 0.7954], ["O", 0.8551, 0.1842, 0.6196], ["O", 0.6221, 0.324, 0.6227], ["O", 0.2634, 0.3404, 0.9125], ["O", 0.1357, 0.0879, 0.895], ["Ge", 0.7373, 0.8314, 0.7531], ["Ge", 0.4726, 0.5928, 0.848], ["N", 0.4584, 0.6308, 0.6116], ["Ge", 0.2811, 0.1831, 0.9181], ["Ge", 0.5799, 0.5646, 0.9062], ["O", 0.1674, 0.3189, 0.619], ["N", 0.5373, 0.4042, 0.6635], ["O", 0.9881, 0.1987, 0.9197], ["O", 0.6474, 0.8272, 0.9628]]}, "definitions": "The barrier for holes is the channel's valence edge less the insulator's, and that for electrons is the insulator's conduction edge less the channel's. By our own rule, the glass's valence edge passes over one filled level for every 20 anions, which in oxides usually puts it 0.2 to 0.7 eV under the highest, and with nitrogen can put it further. Its conduction edge passes over up to as many empty levels that are spread over fewer than ten atoms.", "run_times": ["r²SCAN and HSE06 on the channel's crystal (4 atoms): 11 s on 16 vCPUs (Intel Xeon).", "melt, quench and vibrations of the glass with PET-MAD, 6 runs (116 atoms): 1,090 to 1,237 s each on 4 vCPUs (Intel Xeon).", "r²SCAN relaxation of the glass in the DFT code, 5 runs (116 atoms): 150 to 1,879 s each on 16 vCPUs (AMD EPYC, Intel Xeon).", "levels of the glass in the DFT code, once with HSE06 and twice with dielectric-dependent PBE0, 5 runs (116 atoms): 372 to 1,579 s each on 16 vCPUs (AMD EPYC, Intel Xeon).", "r²SCAN relaxation of the glass in the DFT code, with no result: 392 s on 16 vCPUs (AMD EPYC).", "melt and quench of the insulator on the channel with PET-MAD, 10 runs (296 atoms): 644 to 1,488 s each on 16 vCPUs (AMD EPYC, Intel Xeon).", "r²SCAN relaxation of the stack in the DFT code, 10 runs (386 atoms): 300 to 1,223 s each on 16 vCPUs (AMD EPYC)."]}